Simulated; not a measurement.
{"property": "core-level binding energies and their shifts (XPS)", "surface": "hydroxylated α-Al₂O₃(0001), with 15.3 bridging OH per nm²", "species": "Ru(C6H6)(chd) ((benzene)(1,3-cyclohexadiene)ruthenium), adsorbed whole. No atom of it is within bonding distance of the surface, and it has no ordinary hydrogen bond.", "structure_from": "r²SCAN+rVV10 in our DFT code relaxed it, after a search with a learned potential. It's the lowest structure found in which the adsorbate stays whole, and its reactions, which may lead lower, weren't searched for. In that functional it lies at -0.84 eV from the clean slab and the free adsorbate.", "series": ["Core levels after adsorption of compounds of Ru on hydroxylated α-Al₂O₃(0001), with 15.3 bridging OH per nm², changing the ligands", "Core levels after adsorption of Ru(C6H6)(chd) on hydroxylated crystalline oxides, changing the oxide", "Core levels after adsorption of Ru(C6H6)(chd) on the metals, nitrides and oxides that meet in selective deposition, changing the surface"], "slab": "The slab was cut from the bulk crystal, with 4 Al–O₃–Al layers, of which the lowest is held. Each outer Al was replaced by three H. Its back is bare and relaxed. Here its cell has 49 Al, 84 O, 35 H, Ru and 12 C in all, on 1.37 nm², which makes 0.73 of the added species per nm².", "definition": "A binding energy is the energy that takes one electron out of that atom's core shell, with the other electrons relaxed and the nuclei held, as in the main line of an X-ray photoelectron spectrum (XPS). It counts from the clean face's vacuum level, with the substrate's own lines held where they are on the clean face, as spectra are aligned in practice. A measured spectrum counts from the sample's Fermi level, and so lies several eV lower, so it's the distances between the lines here, the substrate's included, that compare with one. A shift is this line less the other, so that a positive one is a higher binding energy. Its initial-state part is the change in the depth of the shell's Kohn–Sham level without a hole, and its final-state part is the rest, which is negative where the hole is better screened. Satellites, multiplets and vibrations are left out.", "method": "Plane-wave PAW DFT in VASP 6.6.1, in r²SCAN, HSE06 and PBEsol, all on that one structure, with a cutoff of 450 eV, real-space projectors, Gaussian smearing of 0.05 eV, the Γ point, and the Coulomb kernel cut off across the vacuum. The PAW files are Al_GW, O, H, Ru and C. Each energy is the difference of two self-consistent total energies, with and without the hole (ΔSCF). The hole is spherical and has no spin, and the rest of the core is frozen. The runs have no spin. The electron leaves the slab. Our own classical correction turns the thin slab, with a hole in every cell, into a thick solid with one hole. It treats the hole as a charge in a layered dielectric (after Komsa and Pasquarello, Phys. Rev. Lett. 110, 095505, 2013), whose permittivity is the slab's own answer to a field in r²SCAN. With a hole the bands' fillings are held, with few or no empty bands, so VASP's warnings of too few bands and of their order are expected. The energy is minimised until a step gains under 3 meV, or for at most 16 steps (twice, if those still gain over 30), in PBEsol from the ground state's orbitals, and then in each other functional from the last one's. That aims at the state which grows out of the ground state, though where the hole pulls an empty level down, electrons can drift into it. Charges are Bader's, from critic2, and count the hole's own. They're only a rough guide to a shift, since a hole makes its atom's basin swell, and the border between two atoms of one element moves easily. So a species' gain of Bader electrons overstates what the hole draws from the slab, most of all where its atom is bonded to the surface. A bond here is a distance within about 0.4 Å of the sum of two covalent radii.", "scale": "The calculation gives only differences, so each functional is made to match one measured line of each element, which no shift depends on: Ru 3d5/2 at 280 eV from the Fermi level in ruthenium (as given by the X-Ray Data Booklet), with HSE06 made to match r²SCAN on RuCp2 gas instead; C 1s at 290.84 eV in CH4 gas (as given by Wang and Chong, 2025); Al 2p3/2 at 72.7 eV from the Fermi level in aluminium (as given by Preobrajenski et al., 2021), with HSE06 made to match r²SCAN on AlCl3 gas instead; O 1s at 539.9 eV in H2O gas (as given by Ozaki et al., 2016). ", "known_errors": "Our lab check was on OH, water and small molecules on oxides, half of them on TiO₂. r²SCAN missed 14 measured shifts between two lines of one element in one sample by 0.30 eV on average, or 11% of their mean size (HSE06 by 0.31 eV and PBEsol by 0.29 eV), and by 1.1 at most, and had the right sign in 14 of the 14 of 0.2 eV or more. It missed 4 distances between lines of unlike elements by 0.34 eV on average, or 0.16% (HSE06 by 0.26 eV and PBEsol by 0.53 eV), and by 0.5 at most. That met our own marks. It had no case like this one, with such a species on this sort of substrate, so these values' errors may be larger. A transition metal's own line in a compound is less sure: r²SCAN missed 6 measured shifts of Ti, Cr, Fe and Co between gases by 0.45 eV on average, or 18% (HSE06 by 0.30 eV). The scale of Ru and Al is set in a metallic crystal, and carries over to other materials less well. On such scales r²SCAN's binding energies of gases were off from measurements by -0.1 to +0.1 eV for Sn, -1.2 to -0.3 eV for Ti, -1.1 to -0.3 eV for Cr, +0.3 to +0.4 eV for Fe and +0.2 to +0.9 eV for Co (at most 0.3%), and no other element was tested. A distance between such a line and another element's has that error too, and shifts between like compounds should be surer. On the molecules by which we chose the PAW files, r²SCAN's shifts differed on average from those of all-electron PySCF, whose whole core relaxes, by 0.34 eV for Ru (5%; 3 molecules; 0.07 eV in the final-state part alone), 0.05 eV for C (1%; 10 molecules; 0.03 eV in the final-state part alone), 0.15 eV for Al (6%; 6 molecules; 0.09 eV in the final-state part alone) and 0.03 eV for O (2%; 8 molecules; 0.05 eV in the final-state part alone). In tests on a few insulators and semiconductors, a line moved by 0.03 eV on average and 0.16 at most with the holes twice as far apart, at the same coverage (21 holes, in PBEsol); by 0.03 eV on average and 0.10 at most with a thicker slab (9 holes, in PBEsol); by 0.01 eV on average and 0.08 at most with a finer k-mesh (15 holes, in PBEsol); by 0.03 eV on average and 0.13 at most with a cutoff of 600 eV and exact projectors (9 holes, in r²SCAN). Between our thin slabs of one compound, the distance of the substrate's own lines from each other varies by up to about 0.4 eV (0.7 in SrTiO₃). No shift of a surface species from a free molecule was checked against measurements, and such a one also has the error of the face's vacuum level. The lines are for this coverage, and include the field of the species in the other cells. In three PBEsol tests outside metals, a quarter of the coverage moved a line by 0.14 to 0.37 eV, or 14 to 27% of the species' change to the vacuum level. A line also depends on its structure: bonds 0.02 Å shorter moved one molecule's Hf 4f by 0.22 eV.", "substrate": {"about": "Its own lines are of a hole on one atom near the clean slab's middle, which is only 4 Å under its outermost atoms, moved by their initial-state shifts to the mean of that element's atoms there.", "binding_energy_eV": {"Al 2p3/2": {"r²SCAN": 77.52, "HSE06": 77.42, "PBEsol": 77.28}, "O 1s": {"r²SCAN": 534.24, "HSE06": 534.16, "PBEsol": 534.34}}, "standard_deviation_of_those_atoms'_levels_in_r²SCAN_eV": {"Al": 0.13, "O": 0.04}, "electronic_permittivity_in_the_slab's_middle_in_r²SCAN": 3.1, "change_of_the_vacuum_level_from_the_clean_face's_in_r²SCAN_eV": 0.15}, "lines": [{"line": "Ru 3d5/2", "atom": "Ru1", "which_is": "Ru in Ru(C6H6)(chd) (which has no bond to the surface), bonded to 10 C", "atoms_like_it_with_itself": 1, "bond_lengths_ang": {"C": "2.14 to 2.27"}, "height_over_the_clean_face's_outermost_heavy_atom_ang": 3.9, "binding_energy_eV": {"r²SCAN": 284.43, "HSE06": 284.33, "PBEsol": 284.4}, "shifts": [{"from": "free Ru(C6H6)(chd)'s Ru bonded to 10 C", "eV": {"r²SCAN": -0.92, "HSE06": -0.93, "PBEsol": -0.94}, "initial-state_part_in_r²SCAN_eV": -0.23, "final-state_part_in_r²SCAN_eV": -0.69}], "in_r²SCAN": {"bader_charge_without_and_with_the_hole_e": [0.57, 0.3], "species'_gain_of_bader_electrons_with_the_hole": 0.06, "correction_for_the_hole's_images_already_included_eV": 2.76}}, {"line": "C 1s", "atom": "C2", "which_is": "C in Ru(C6H6)(chd) (which has no bond to the surface), bonded to H, 2 C and Ru", "atoms_like_it_with_itself": 4, "bond_lengths_ang": {"H": [1.09], "C": [1.43, 1.52], "Ru": [2.16]}, "height_over_the_clean_face's_outermost_heavy_atom_ang": 4.3, "binding_energy_eV": {"r²SCAN": 288.3, "HSE06": 288.28, "PBEsol": 288.5}, "shifts": [{"from": "free Ru(C6H6)(chd)'s C bonded to H, 2 C and Ru (the one at 289.13 eV in r²SCAN, 1.43, 1.52 and 2.16 Å from its heavy neighbours)", "eV": {"r²SCAN": -0.83, "HSE06": -0.84, "PBEsol": -0.86}, "initial-state_part_in_r²SCAN_eV": -0.19, "final-state_part_in_r²SCAN_eV": -0.64}], "in_r²SCAN": {"bader_charge_without_and_with_the_hole_e": [-0.11, -1.13], "species'_gain_of_bader_electrons_with_the_hole": 0.05, "range_of_the_like_atoms'_initial-state_shifts_from_this_one_eV": [-0.01, 0.24], "correction_for_the_hole's_images_already_included_eV": 2.78}}, {"line": "C 1s", "atom": "C3", "which_is": "C in Ru(C6H6)(chd) (which has no bond to the surface), bonded to H, 2 C and Ru", "atoms_like_it_with_itself": 6, "bond_lengths_ang": {"H": [1.08], "C": [1.41, 1.42], "Ru": [2.21]}, "height_over_the_clean_face's_outermost_heavy_atom_ang": 4.2, "binding_energy_eV": {"r²SCAN": 289.42, "HSE06": 289.53, "PBEsol": 289.47}, "shifts": [{"from": "free Ru(C6H6)(chd)'s C bonded to H, 2 C and Ru (the one at 290.39 eV in r²SCAN, 1.41, 1.42 and 2.21 Å from its heavy neighbours)", "eV": {"r²SCAN": -0.97, "HSE06": -0.98, "PBEsol": -0.99}, "initial-state_part_in_r²SCAN_eV": -0.36, "final-state_part_in_r²SCAN_eV": -0.61}], "in_r²SCAN": {"bader_charge_without_and_with_the_hole_e": [-0.11, -1.25], "species'_gain_of_bader_electrons_with_the_hole": 0.05, "range_of_the_like_atoms'_initial-state_shifts_from_this_one_eV": [-0.07, 0.13], "correction_for_the_hole's_images_already_included_eV": 2.77}}, {"line": "C 1s", "atom": "C4", "which_is": "C in Ru(C6H6)(chd) (which has no bond to the surface), bonded to 2 H and 2 C", "atoms_like_it_with_itself": 2, "bond_lengths_ang": {"H": [1.09, 1.1], "C": [1.52, 1.53]}, "height_over_the_clean_face's_outermost_heavy_atom_ang": 5.3, "binding_energy_eV": {"r²SCAN": 289.02, "HSE06": 289.0, "PBEsol": 289.1}, "shifts": [{"from": "free Ru(C6H6)(chd)'s C bonded to 2 H and 2 C", "eV": {"r²SCAN": -0.71, "HSE06": -0.71, "PBEsol": -0.74}, "initial-state_part_in_r²SCAN_eV": -0.15, "final-state_part_in_r²SCAN_eV": -0.56}], "in_r²SCAN": {"bader_charge_without_and_with_the_hole_e": [0.07, -1.06], "species'_gain_of_bader_electrons_with_the_hole": 0.05, "correction_for_the_hole's_images_already_included_eV": 2.87}}], "agreement_of_the_functionals": {"shifts_whose_sign_they_agree_on": 4, "shifts_whose_sign_they_disagree_on": 0, "their_mean_span": "0.03 eV, or 3% of the shifts' mean size"}, "structure": {"about": "In Å, with z along the outward normal. The atoms with lines are numbered, and the rest of the species and the slab's nearest atoms follow.", "cell_ang": [[12.576, 0.0, 0.0], [-6.288, 10.891, 0.0], [0.0, 0.0, 24.0]], "atoms": ["Ru1 0.00 0.00 0.00", "C2 0.16 -2.12 0.40", "C3 -2.17 0.36 0.26", "C4 2.32 -1.40 1.42", "C -0.73 1.94 -0.93", "C -0.03 2.19 0.28", "C -0.44 1.58 1.50", "C -1.51 0.66 1.49", "C -1.80 1.01 -0.94", "H -0.42 2.41 -1.85", "H 0.83 2.85 0.27", "H 0.10 1.78 2.41", "H -1.79 0.15 2.40", "H -2.95 -0.39 0.25", "H -2.30 0.80 -1.87", "C 1.17 -2.41 1.49", "C 2.10 -0.43 0.28", "C 1.67 -0.90 -1.00", "C 0.59 -1.83 -0.93", "H 1.54 -3.44 1.39", "H 0.67 -2.36 2.46", "H 2.40 -0.84 2.36", "H 3.28 -1.92 1.29", "H 2.78 0.42 0.27", "H 2.04 -0.51 -1.95", "H 0.08 -2.20 -1.82", "H -0.78 -2.67 0.49", "H -0.14 -2.15 -3.95", "H -1.05 2.52 -3.95", "H 0.25 0.14 -3.04", "O 2.70 0.34 -3.93", "H -2.06 -1.07 -3.13", "H 1.47 2.03 -3.11", "H 2.29 -2.57 -3.09", "O -0.89 -2.77 -3.94", "O -1.79 1.90 -3.95", "H -4.23 1.79 -3.08", "O 1.08 2.35 -3.93", "O -2.51 -0.76 -3.92", "O 1.96 -2.32 -3.96", "H -0.61 4.86 -3.08", "O 0.14 -0.10 -3.97", "H 3.46 0.95 -3.91", "H 1.21 -4.53 -3.07", "O -4.35 1.45 -3.97", "O -0.76 4.56 -3.97", "H 4.79 -1.43 -3.07", "Al -1.39 0.37 -4.83", "H -3.03 3.63 -3.11", "Al 3.10 -1.19 -4.84", "H -4.64 -0.60 -3.89"]}, "run_times": ["the ground state of a slab in VASP, in PBEsol and then r²SCAN and then HSE06, with its answer to a field (181 atoms): 2,378 s on 16 vCPUs (AMD EPYC).", "a core hole of a slab in VASP, in PBEsol and then r²SCAN and then HSE06, 4 runs (181 atoms): 1,216 to 1,531 s each on 16 vCPUs (AMD EPYC)."]}